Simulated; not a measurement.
{"formula": "ZnS", "space_group": "P6_3mc", "property": "relaxed structure and ground state", "method": {"name": "r²SCAN", "program": "ABINIT 10.8.3", "in_general": "The crystal is relaxed with density functional theory in ABINIT, a plane-wave PAW code, using r²SCAN, a meta-GGA functional, with spin. DFT starts from a learned potential's guess (PET-MAD or PET-OMat) where that lies near the starting structure, and from the starting structure too where the guess goes far. A few collinear magnetic orders are tried wherever a moment survives, and the relaxation keeps the starting symmetry unless such an order lowers it. All this is at 0 K, for perfectly ordered crystals, without zero-point energy, spin–orbit coupling, a Hubbard U or long-range dispersion forces. ABINIT's PAW files are the JTH set, which was made with PBE."}, "structure": {"cell": {"a": 3.809, "c": 6.248}, "sites": [["Zn", "2b", "1/3", "2/3", 0], ["S", "2b", "1/3", "2/3", 0.3742]], "relaxed_in": "r²SCAN", "starting_structure": "a measured one from the Crystallography Open Database", "before_relaxation": {"space_group": "P6_3mc", "cell": {"a": 3.823, "c": 6.261}, "sites": [["Zn", "2b", "1/3", "2/3", 0], ["S", "2b", "1/3", "2/3", 0.3748]]}}, "values": {"volume_Å3_per_atom": 19.62, "density_g_per_cm3": 4.12, "formation_energy_eV_per_atom": -0.983, "band_gap_eV": 2.75, "least_direct_gap_eV": 2.75, "magnetic_order": "none"}, "measured": ["Measured at an unlisted temperature: a = 3.823 Å and c = 6.261 Å (Kisi and Elcombe, Acta Crystallographica C, 1989; COD 1100044). The relaxed volume is 0.9% smaller. In the measured cell, the relaxed fractional coordinates put every atom within 0.01 Å of its measured place."], "notes_on_the_results": {"notes": ["Relaxed ZnS: space group P6_3mc, 4 atoms in the primitive cell, 19.62 Å³ per atom, 4.12 g/cm³", "Neighbours: Zn has 4 S at 2.34 Å [ZnS₄ tetrahedron]. S has 4 Zn at 2.34 Å. The shortest Zn–Zn distance is 3.81 Å.", "Formation energy: −0.983 eV per atom, from hcp Zn (space group P6_3/mmc) and orthorhombic S₈ (space group Fddd).", "Magnetism: no moments survive from a start with parallel spins.", "Band gap (r²SCAN): 2.75 eV, direct, at Γ."]}, "run_times": {"this_calculation": ["ABINIT, r²SCAN single point, 2 runs (4 atoms): 50 s (320 k-points) and 51 s (75 k-points, spin-polarised, light settings) on 16 vCPUs.", "The learned potential PET-OMat, finite-difference Hessian to precondition DFT's relaxation (4 atoms): 9 s on 4 vCPUs (AMD EPYC).", "ABINIT, r²SCAN relaxation (4 atoms, 75 k-points, 3 steps): 1.9 min on 16 vCPUs (Intel Xeon).", "ABINIT, r²SCAN single point with band energies (4 atoms, 144 k-points, bands at 91 k-points): 76 s on 16 vCPUs (AMD EPYC).", "Together these used 78 vCPU-minutes."]}}